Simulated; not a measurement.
{"formula": "SrAg2Se2", "space_group": "P-3m1", "property": "infrared spectrum", "method": {"name": "r²SCAN+rVV10, from the harmonic vibrations at Γ and the Born charges, with the response to a field in r²SCAN", "program": "dft", "known_error": "In our tests of r²SCAN on 200 measured infrared and Raman lines of 41 crystals, half of the frequencies were within 1.6% and nine in ten within 7%, soft ones worst, but no intensity was compared with a measurement."}, "notes": ["By symmetry, the optical modes are 2A1g + 2Eg, seen in Raman spectra alone; and 2A2u + 2Eu, seen in infrared spectra alone.", "Only a few kinds of bond are examined in naming a mode's motion, so it may also stretch others.", "The lines are at their harmonic, transverse frequencies. Stability away from Γ wasn't calculated. Intensities are areas, averaged over directions and for a mole of the formula as it's written. A relative one has the largest as 100, and is null where symmetry forbids the line. Brackets give the direction of the field that is absorbed. Only the main shares of the kinetic energy are given.", "The remaining notes are on the crystal's structure and ground state.", "r²SCAN+rVV10 puts Cu's and Ag's filled d levels too high, so such a compound's gap is typically 0.6 to 1.1 eV too narrow, and can close."], "structure": {"cell": {"a": 4.41, "c": 7.231}, "sites": [["Ag", "2d", "1/3", "2/3", 0.3822], ["Sr", "1a", 0, 0, 0], ["Se", "2d", "1/3", "2/3", 0.76]], "relaxed_in": "r²SCAN+rVV10", "starting_structure": "a calculated one, made by putting other elements into a structure from the Materials Project or the Crystallography Open Database and relaxing it with the learned potential PET-OMat"}, "values": {"infrared_active_lines": 4, "strongest_line_cm-1": 140, "its_intensity_km_per_mol": 448, "total_intensity_km_per_mol": 756, "highest_polar_longitudinal_frequency_cm-1": 191, "lines": [{"frequency_cm-1": 53, "symmetry": "Eg", "relative_intensity": null, "raman_active": true, "kinetic_energy": "Ag 81%, Se 19%"}, {"frequency_cm-1": 70, "symmetry": "A1g", "relative_intensity": null, "raman_active": true, "kinetic_energy": "Ag 95%"}, {"frequency_cm-1": 72, "symmetry": "Eu (⊥ c)", "relative_intensity": 10, "raman_active": false, "kinetic_energy": "Ag 51%, Sr 30%, Se 19%", "motion": "stretches Ag–Se"}, {"frequency_cm-1": 112, "symmetry": "A2u (∥ c)", "relative_intensity": 10, "raman_active": false, "kinetic_energy": "Ag 53%, Se 32%, Sr 15%", "motion": "stretches Ag–Se"}, {"frequency_cm-1": 134, "symmetry": "Eg", "relative_intensity": null, "raman_active": true, "kinetic_energy": "Se 81%, Ag 19%", "motion": "stretches Ag–Se"}, {"frequency_cm-1": 140, "symmetry": "Eu (⊥ c)", "relative_intensity": 100, "raman_active": false, "kinetic_energy": "Sr 51%, Se 47%"}, {"frequency_cm-1": 149, "symmetry": "A2u (∥ c)", "relative_intensity": 49, "raman_active": false, "kinetic_energy": "Sr 66%, Se 34%"}, {"frequency_cm-1": 169, "symmetry": "A1g", "relative_intensity": null, "raman_active": true, "kinetic_energy": "Se 95%", "motion": "stretches Ag–Se"}]}, "ground_state": {"method": "r²SCAN+rVV10", "program": "dft", "energy_above_hull_meV_per_atom": 12, "magnetic_order": "none"}, "notes_on_the_results": {"notes": ["The Born charges, as means over directions and each element's atoms, are 1.19 for Ag, 2.57 for Sr and −2.48 for Se."]}, "run_times": {"this_property": ["r²SCAN+rVV10 finite-difference Γ-point phonons with their ground state (5 atoms, 240 k-points): 18 s on 16 vCPUs (Intel Xeon).", "r²SCAN DFPT permittivity and Born charges with their ground state (5 atoms, 240 k-points, 648-point k-mesh for the density and further k-points of its own for the field's response): 31 s on 16 vCPUs (AMD EPYC).", "Together these used 13 vCPU-minutes."]}}